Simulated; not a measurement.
{"material": "LaPd₃ on Si(110)", "family": "metallic compounds on silicon and germanium", "design": {"semiconductor": "Si", "face": "(110)", "contact": "LaPd3"}, "name": "LaPd₃ on Si(110)", "semiconductor": "Si", "semiconductor_face": "(110)", "contact": "LaPd3", "contact_structure": "relaxed from COD 1523422", "contact_space_group": "Pm-3m", "spin": "none, so any magnetic order is left out", "terminating_element": null, "segregated_element": null, "method": "Periodic cells of alternating semiconductor and contact, each with two interfaces and its own orientation of the contact, which takes the strain. The learned potential PET-MAD chose each cell's endings and arrangement. Our DFT code then relaxed all but the semiconductor's middle in r²SCAN (PAW, 480 eV). A barrier joins r²SCAN's Fermi level to the bulk's HSE06 band edges through the electrostatic potential in that middle, with spin–orbit coupling in the valence edge. It and the interface energy are means of the cell's two interfaces. The interface energy is against the bulk semiconductor and the strained contact, whose strain energy is the learned potential's, at the chemical potentials given, which are in the middle of any range that is left free, and against the pure element for any added atoms. That with no reservoir has each cell at the potentials that favour it least, of those that the two crystals allow. A relaxation has settled once its forces are under 0.12 eV/Å and the next step promises under 0.03 eV, or once they are under 0.35 eV/Å and two steps have gained under 0.03 eV.", "check_against_measurements": {"summary": "This method failed its comparison with measurements on such contacts. Against published barriers of 12 compound contacts on Si and Ge, half of them sputtered nitrides and most with one reading, it was 0.30 eV off (root mean square). The difference between two contacts was 0.36 eV off, which is worse than the 0.26 eV of predicting none, and had the right sign in only 7 of 18 pairs that differ by 0.2 eV or more. Three of the nitrides, including the worst miss, had an amorphous layer at the interface, which the calculation lacks, but it fails without them too. SiGe and interface energies are unchecked. So these values are this method's, and aren't known to be a real contact's.", "properties": {}}, "notes": ["every interface is clean and at 0 K; the search lets the outer 3 to 4 Å of each crystal mix, which for a reactive metal can take up most or all of the contact, as that may be only 11 Å thick", "the search is short and can miss the lowest arrangement, and the barriers have no image lowering or band bending", "the k-mesh is shifted to leave out the zone's centre, so states at a band's very edge aren't sampled; a negative barrier means that the Fermi level lies in the band, and its size is rough", "VASP supplied the band edges' small steps from the k-mesh to the true extrema, and the spin–orbit shift"], "caution": "Some of these results are doubtful; see the notes after them.", "electron_barrier_eV": 0.59, "hole_barrier_eV": 0.53, "hse06_band_gap_eV": 1.12, "interface_energy_J_per_m2": -0.47, "interface_energy_with_no_reservoir_J_per_m2": 0.21, "values_are": "means over the cells", "cells_without_a_result": 0, "barrier_standard_error_eV": 0.14, "barrier_standard_error_is": "from the 0.14 eV by which such a contact's cells usually scatter", "chemical_potentials_against_the_elements_eV": {"Si": 0.0, "La": -1.66, "Pd": -0.55}, "cells": [{"contact_face": "(100)", "contact_strains_percent": [2.4, -3.5], "area_angstrom2": 104.6, "formula": "La18Pd70Si137", "electron_barrier_eV": 0.59, "hole_barrier_eV": 0.53, "interface_energy_J_per_m2": -0.47, "depth_of_the_deepest_atom_whose_bonding_differs_from_the_bulks_angstrom": 3.9, "k_mesh": [4, 2, 1], "largest_force_eV_per_angstrom": 0.111, "relaxation_settled": true, "thickest_mixed_layer_angstrom": 3.7, "contact_atoms": 88, "contact_atoms_over_3.6_angstrom_from_the_semiconductors": 36, "structure_from_the_learned_potential": {"lattice_angstrom": [[-7.693, 5.44, 0.0], [-3.846, -10.879, 0.0], [0.893, 0.02, 40.381]], "species": ["Pd", "Pd", "Pd", "Pd", "Pd", "Pd", "La", "La", "La", "La", "La", "La", "Si", "Si", "Si", "Si", "Si", "Si", "Pd", "Pd", "Pd", "Pd", "Pd", "Pd", "Pd", "Si", "Pd", "Pd", "Si", "Pd", "Si", "Si", "Si", "Si", "Si", "Pd", "Pd", "Pd", "Pd", "Si", "Si", "Si", "Si", "Si", "Si", "Si", "Si", "Si", "Si", "Si", "Si", "Si", "Si", "Si", "Si", "Si", "Si", "Si", "Si", "Si", "Si", "Si", "Si", "Si", "Si", "Si", "Si", "Si", "Si", "Si", "Si", "Si", "Si", "Si", "Si", "Si", "Si", "Si", "Si", "Si", "Si", "Si", "Si", "Si", "Si", "Si", "Si", "Si", "Si", "Si", "Si", "Si", "Si", "Si", "Si", "Si", "Si", "Si", "Si", "Si", "Si", "Si", "Si", "Si", "Si", "Si", "Si", "Si", "Si", "Si", "Si", "Si", "Si", "Si", "Si", "Si", "Si", "Si", "Si", "Si", "Si", "Si", "Si", "Si", "Si", "Si", "Si", "Si", "Si", "Si", "Si", "Si", "Si", "Si", "Si", "Si", "Si", "Si", "Si", "Si", "Si", "Si", "Si", "Si", "Si", "Pd", "Si", "Si", "Si", "Si", "Si", "Pd", "Si", "Pd", "Si", "Si", "Si", "Pd", "Si", "Pd", "Si", "Si", "Pd", "Pd", "Pd", "Pd", "Pd", "Pd", "Pd", "Pd", "Pd", "Si", "Si", "Si", "Si", "Si", "Si", "La", "La", "La", "La", "La", "La", "Pd", "Pd", "Pd", "Pd", "Pd", "Pd", "Pd", "Pd", "Pd", "Pd", "Pd", "Pd", "Pd", "Pd", "Pd", "Pd", "Pd", "Pd", "La", "La", "La", "La", "La", "La", "Pd", "Pd", "Pd", "Pd", "Pd", "Pd", "Pd", "Pd", "Pd", "Pd", "Pd", "Pd", "Pd", "Pd", "Pd", "Pd", "Pd", "Pd"], "cartesian_positions_angstrom": [[-5.115, 1.47, -15.52], [-3.2, -2.225, -15.562], [-8.952, -0.423, -15.464], [-5.113, -7.682, -15.53], [-7.038, 5.018, -15.297], [-7.085, -3.988, -15.353], [-7.948, -6.702, -14.619], [-6.093, -1.27, -14.894], [-2.245, 0.484, -14.853], [-4.134, -4.946, -14.908], [-9.955, -3.142, -14.722], [-8.016, 2.351, -14.751], [-4.973, 1.445, -13.222], [-3.232, -2.269, -13.243], [-8.939, -0.4, -13.133], [-5.092, -7.753, -13.202], [-7.2, -3.807, -13.002], [-7.2, 4.963, -12.886], [-7.046, 0.739, -12.146], [-4.532, -0.6, -12.126], [-5.768, 3.141, -11.71], [-9.008, -4.966, -11.858], [-3.014, 1.906, -11.826], [-1.766, -0.914, -11.888], [-5.08, -3.325, -11.869], [-5.532, -5.65, -12.12], [-9.816, 1.537, -11.854], [-10.917, -1.028, -11.925], [-9.162, -2.554, -11.328], [-11.587, -3.78, -11.765], [-7.445, -6.745, -11.247], [-8.033, 2.869, -10.906], [-6.818, -1.661, -11.704], [-3.326, -0.162, -10.054], [-9.738, -4.113, -9.511], [-5.238, -7.215, -10.146], [-7.53, 5.104, -9.899], [-5.481, -0.997, -9.518], [-8.123, -0.584, -9.898], [-7.655, -5.279, -9.426], [-3.709, -5.279, -9.742], [-5.656, -3.945, -9.548], [-1.671, -4.056, -9.394], [-5.425, -9.595, -9.67], [-6.392, 1.275, -9.714], [-5.84, 2.64, -7.767], [-9.664, -2.715, -7.649], [-3.782, -1.311, -7.717], [-5.745, -8.18, -7.743], [-1.862, -2.643, -7.573], [-7.632, 4.14, -7.743], [-7.714, -1.372, -7.702], [-7.733, -6.879, -7.678], [-3.849, -6.757, -7.784], [-5.725, -2.675, -7.584], [-5.78, -4.121, -5.749], [-5.767, 1.348, -5.78], [-1.942, -4.085, -5.727], [-5.746, -9.516, -5.787], [-9.633, -4.087, -5.742], [-3.826, 0.035, -5.788], [-7.733, -5.464, -5.772], [0.017, -0.009, -5.762], [-3.855, -5.45, -5.789], [-7.711, -0.007, -5.78], [-3.846, -1.36, -3.846], [-7.693, -6.8, -3.846], [-7.693, 4.08, -3.846], [-3.846, -6.8, -3.846], [-7.693, -1.36, -3.846], [-5.77, -8.159, -3.846], [-5.77, -2.72, -3.846], [-9.616, -2.72, -3.846], [-1.923, -2.72, -3.846], [-5.77, 2.72, -3.846], [-5.77, -9.519, -1.923], [-5.77, -4.08, -1.923], [-9.616, -4.08, -1.923], [-1.923, -4.08, -1.923], [-5.77, 1.36, -1.923], [-3.846, -5.44, -1.923], [-3.846, 0.0, -1.923], [-7.693, 0.0, -1.923], [0.0, 0.0, -1.923], [-7.693, -5.44, -1.923], [-3.846, -6.8, 0.0], [-3.846, -1.36, 0.0], [-7.693, -1.36, 0.0], [-7.693, 4.08, 0.0], [-7.693, -6.8, 0.0], [-1.923, -2.72, 0.0], [-5.77, -8.159, 0.0], [-5.77, 2.72, 0.0], [-9.616, -2.72, 0.0], [-5.77, -2.72, 0.0], [-1.923, -4.08, 1.923], [-5.77, -9.519, 1.923], [-5.77, 1.36, 1.923], [-9.616, -4.08, 1.923], [-5.77, -4.08, 1.923], [0.0, 0.0, 1.923], [-3.846, -5.44, 1.923], [-7.693, -5.44, 1.923], [-7.693, 0.0, 1.923], [-3.846, 0.0, 1.923], [-7.693, 4.08, 3.846], [-3.846, -6.8, 3.846], [-7.693, -6.8, 3.846], [-7.693, -1.36, 3.846], [-3.846, -1.36, 3.846], [-9.616, -2.72, 3.846], [-1.923, -2.72, 3.846], [-5.77, -2.72, 3.846], [-5.77, 2.72, 3.846], [-5.77, -8.159, 3.846], [-9.586, -4.079, 5.789], [-1.918, -4.08, 5.756], [-5.776, -4.079, 5.783], [-5.774, 1.37, 5.801], [-5.779, -9.55, 5.721], [-7.687, -0.01, 5.809], [0.018, 0.018, 5.746], [-3.87, 0.005, 5.756], [-7.68, -5.448, 5.765], [-3.846, -5.446, 5.758], [-3.844, -6.896, 7.611], [-1.93, -2.656, 7.631], [-5.801, -8.206, 7.626], [-7.698, -6.829, 7.674], [-7.662, 4.104, 7.662], [-3.875, -1.346, 7.684], [-5.766, -2.715, 7.716], [-7.696, -1.362, 7.782], [-9.586, -2.754, 7.766], [-5.781, 2.699, 7.776], [-3.757, -5.523, 9.474], [-1.966, -4.045, 9.497], [-1.996, 1.252, 9.503], [-11.5, -5.382, 9.542], [-7.601, -5.432, 9.561], [-5.632, -4.121, 9.624], [-7.737, 0.072, 9.687], [-3.961, -0.161, 9.718], [-9.514, -4.068, 9.755], [-5.775, 1.378, 9.768], [-4.723, -2.241, 11.174], [-3.665, -6.914, 11.331], [-0.462, -1.331, 11.346], [-5.621, -8.214, 11.338], [-2.358, -2.876, 11.504], [-7.517, -6.6, 11.603], [-2.735, -0.406, 11.794], [-6.878, 2.156, 11.916], [-4.504, 1.999, 11.976], [-8.033, -0.353, 12.003], [-9.183, -3.265, 12.033], [-5.983, -4.122, 12.066], [-9.837, -6.492, 12.36], [-4.588, -5.851, 13.256], [-7.11, -2.215, 13.228], [-5.206, -9.563, 13.238], [-4.584, -1.186, 13.281], [-9.911, -1.306, 13.305], [-8.846, 1.57, 13.36], [-7.859, -4.948, 13.444], [-4.032, -3.524, 13.654], [-6.226, 0.473, 13.688], [-6.446, -7.49, 13.734], [-0.698, -0.95, 13.803], [-10.577, -4.105, 13.787], [-3.337, 0.543, 14.362], [-4.87, 2.382, 14.536], [-9.798, -6.208, 14.796], [-6.13, -3.964, 14.844], [-8.159, -0.396, 14.831], [-4.133, -7.707, 14.812], [-2.459, -2.096, 14.88], [-3.244, -4.933, 16.437], [-8.982, -3.14, 16.418], [-7.273, 2.331, 16.536], [-5.236, -1.279, 16.529], [-1.275, 0.529, 16.688], [-7.049, -6.717, 16.648], [-4.282, 1.48, 16.895], [-9.973, -5.833, 17.135], [-6.114, -4.017, 17.166], [-4.182, -7.635, 17.154], [-8.11, -0.416, 17.168], [-2.373, -2.186, 17.223], [-5.159, -5.837, 18.976], [-3.231, -9.449, 18.958], [-5.16, 3.199, 18.905], [-3.339, -0.296, 18.916], [-1.364, -4.021, 18.961], [-7.115, -2.211, 18.937], [-8.072, -4.91, 18.913], [-6.174, -8.54, 18.908], [-0.377, -1.287, 18.93], [-6.124, 0.54, 18.843], [-4.246, -3.107, 18.958], [-2.307, -6.74, 18.938], [-7.132, -6.716, 21.063], [-1.343, 0.525, 21.048], [-7.098, 2.33, 21.024], [-5.206, -1.278, 21.015], [-3.275, -4.928, 21.058], [-9.027, -3.118, 21.049], [-6.164, -4.015, 21.036], [-4.233, -7.65, 21.08], [-9.988, -5.839, 21.0], [-4.236, 1.451, 21.041], [-2.311, -2.187, 21.031], [-8.063, -0.391, 21.0], [-5.252, -5.78, 23.172], [-3.196, -9.511, 23.152], [-5.221, 3.309, 23.153], [-3.287, -0.363, 23.088], [-1.296, -4.034, 23.094], [-7.114, -2.217, 23.116], [-8.087, -4.921, 23.245], [-6.158, -8.512, 23.139], [-0.32, -1.293, 23.162], [-6.157, 0.55, 23.145], [-4.283, -3.103, 23.144], [-2.268, -6.756, 23.147]]}, "structure_relaxed_in_r2scan": {"lattice_angstrom": [[-7.693, 5.44, 0.0], [-3.846, -10.879, 0.0], [0.915, 0.03, 40.384]], "species": ["Pd", "Pd", "Pd", "Pd", "Pd", "Pd", "La", "La", "La", "La", "La", "La", "Si", "Si", "Si", "Si", "Si", "Si", "Pd", "Pd", "Pd", "Pd", "Pd", "Pd", "Pd", "Si", "Pd", "Pd", "Si", "Pd", "Si", "Si", "Si", "Si", "Si", "Pd", "Pd", "Pd", "Pd", "Si", "Si", "Si", "Si", "Si", "Si", "Si", "Si", "Si", "Si", "Si", "Si", "Si", "Si", "Si", "Si", "Si", "Si", "Si", "Si", "Si", "Si", "Si", "Si", "Si", "Si", "Si", "Si", "Si", "Si", "Si", "Si", "Si", "Si", "Si", "Si", "Si", "Si", "Si", "Si", "Si", "Si", "Si", "Si", "Si", "Si", "Si", "Si", "Si", "Si", "Si", "Si", "Si", "Si", "Si", "Si", "Si", "Si", "Si", "Si", "Si", "Si", "Si", "Si", "Si", "Si", "Si", "Si", "Si", "Si", "Si", "Si", "Si", "Si", "Si", "Si", "Si", "Si", "Si", "Si", "Si", "Si", "Si", "Si", "Si", "Si", "Si", "Si", "Si", "Si", "Si", "Si", "Si", "Si", "Si", "Si", "Si", "Si", "Si", "Si", "Si", "Si", "Si", "Si", "Si", "Si", "Pd", "Si", "Si", "Si", "Si", "Si", "Pd", "Si", "Pd", "Si", "Si", "Si", "Pd", "Si", "Pd", "Si", "Si", "Pd", "Pd", "Pd", "Pd", "Pd", "Pd", "Pd", "Pd", "Pd", "Si", "Si", "Si", "Si", "Si", "Si", "La", "La", "La", "La", "La", "La", "Pd", "Pd", "Pd", "Pd", "Pd", "Pd", "Pd", "Pd", "Pd", "Pd", "Pd", "Pd", "Pd", "Pd", "Pd", "Pd", "Pd", "Pd", "La", "La", "La", "La", "La", "La", "Pd", "Pd", "Pd", "Pd", "Pd", "Pd", "Pd", "Pd", "Pd", "Pd", "Pd", "Pd", "Pd", "Pd", "Pd", "Pd", "Pd", "Pd"], "cartesian_positions_angstrom": [[-5.113, 1.441, -15.525], [-3.197, -2.224, -15.576], [-8.99, -0.42, -15.457], [-5.143, -7.672, -15.48], [-7.049, 5.014, -15.317], [-7.083, -4.016, -15.364], [-8.011, -6.713, -14.745], [-6.1, -1.293, -14.937], [-2.222, 0.47, -14.857], [-4.153, -4.931, -14.856], [-9.971, -3.135, -14.757], [-8.015, 2.319, -14.762], [-4.969, 1.382, -13.233], [-3.265, -2.232, -13.267], [-8.881, -0.355, -13.137], [-5.134, -7.751, -13.154], [-7.203, -3.773, -13.03], [-7.216, 4.946, -12.913], [-7.013, 0.755, -12.03], [-4.536, -0.629, -12.06], [-5.709, 3.2, -11.895], [-8.989, -4.99, -11.884], [-3.025, 1.827, -11.769], [-1.793, -0.928, -11.841], [-5.084, -3.331, -11.887], [-5.346, -5.662, -11.971], [-9.836, 1.616, -11.864], [-10.754, -1.034, -11.813], [-9.103, -2.658, -11.414], [-11.597, -3.838, -11.805], [-7.343, -6.755, -11.329], [-7.933, 2.861, -11.005], [-6.822, -1.662, -11.702], [-3.431, -0.137, -9.969], [-9.654, -4.161, -9.509], [-5.123, -7.36, -10.123], [-7.448, 5.06, -9.93], [-5.678, -0.953, -9.533], [-8.401, -0.666, -9.954], [-7.595, -5.342, -9.443], [-3.654, -5.364, -9.61], [-5.615, -4.003, -9.543], [-1.633, -3.962, -9.44], [-5.404, -9.714, -9.625], [-6.693, 1.241, -9.506], [-5.896, 2.654, -7.718], [-9.621, -2.72, -7.666], [-3.825, -1.262, -7.752], [-5.751, -8.228, -7.737], [-1.896, -2.599, -7.599], [-7.664, 4.188, -7.738], [-7.688, -1.361, -7.726], [-7.734, -6.927, -7.71], [-3.84, -6.813, -7.706], [-5.722, -2.69, -7.618], [-5.785, -4.114, -5.746], [-5.777, 1.355, -5.766], [-1.924, -4.069, -5.762], [-5.742, -9.516, -5.757], [-9.603, -4.093, -5.749], [-3.834, 0.032, -5.782], [-7.714, -5.498, -5.796], [0.017, 0.011, -5.768], [-3.849, -5.434, -5.778], [-7.697, -0.005, -5.795], [-3.846, -1.36, -3.846], [-7.693, -6.8, -3.846], [-7.693, 4.08, -3.846], [-3.846, -6.8, -3.846], [-7.693, -1.36, -3.846], [-5.77, -8.159, -3.846], [-5.77, -2.72, -3.846], [-9.616, -2.72, -3.846], [-1.923, -2.72, -3.846], [-5.77, 2.72, -3.846], [-5.77, -9.519, -1.923], [-5.77, -4.08, -1.923], [-9.616, -4.08, -1.923], [-1.923, -4.08, -1.923], [-5.77, 1.36, -1.923], [-3.846, -5.44, -1.923], [-3.846, 0.0, -1.923], [-7.693, 0.0, -1.923], [0.0, 0.0, -1.923], [-7.693, -5.44, -1.923], [-3.846, -6.8, 0.0], [-3.846, -1.36, 0.0], [-7.693, -1.36, 0.0], [-7.693, 4.08, 0.0], [-7.693, -6.8, 0.0], [-1.923, -2.72, 0.0], [-5.77, -8.159, 0.0], [-5.77, 2.72, 0.0], [-9.616, -2.72, 0.0], [-5.77, -2.72, 0.0], [-1.923, -4.08, 1.923], [-5.77, -9.519, 1.923], [-5.77, 1.36, 1.923], [-9.616, -4.08, 1.923], [-5.77, -4.08, 1.923], [0.0, 0.0, 1.923], [-3.846, -5.44, 1.923], [-7.693, -5.44, 1.923], [-7.693, 0.0, 1.923], [-3.846, 0.0, 1.923], [-7.693, 4.08, 3.846], [-3.846, -6.8, 3.846], [-7.693, -6.8, 3.846], [-7.693, -1.36, 3.846], [-3.846, -1.36, 3.846], [-9.616, -2.72, 3.846], [-1.923, -2.72, 3.846], [-5.77, -2.72, 3.846], [-5.77, 2.72, 3.846], [-5.77, -8.159, 3.846], [-9.608, -4.084, 5.783], [-1.923, -4.073, 5.771], [-5.783, -4.084, 5.781], [-5.788, 1.369, 5.798], [-5.776, -9.547, 5.733], [-7.701, -0.011, 5.806], [0.014, 0.002, 5.752], [-3.87, 0.011, 5.76], [-7.702, -5.448, 5.756], [-3.85, -5.443, 5.764], [-3.855, -6.881, 7.628], [-1.94, -2.639, 7.643], [-5.806, -8.202, 7.637], [-7.707, -6.834, 7.655], [-7.667, 4.107, 7.677], [-3.887, -1.33, 7.685], [-5.784, -2.704, 7.704], [-7.73, -1.378, 7.754], [-9.613, -2.761, 7.746], [-5.786, 2.698, 7.767], [-3.794, -5.471, 9.462], [-1.977, -4.023, 9.505], [-2.004, 1.259, 9.52], [-11.502, -5.371, 9.567], [-7.626, -5.439, 9.523], [-5.687, -4.104, 9.602], [-7.782, 0.035, 9.659], [-3.974, -0.161, 9.729], [-9.518, -4.038, 9.756], [-5.831, 1.334, 9.723], [-4.747, -2.216, 11.182], [-3.752, -6.813, 11.359], [-0.413, -1.386, 11.339], [-5.653, -8.168, 11.336], [-2.382, -2.85, 11.506], [-7.529, -6.58, 11.564], [-2.716, -0.425, 11.803], [-6.794, 2.156, 11.806], [-4.413, 2.035, 12.049], [-8.033, -0.342, 12.0], [-9.105, -3.243, 12.028], [-5.977, -4.093, 12.074], [-9.805, -6.494, 12.428], [-4.623, -5.816, 13.33], [-7.096, -2.193, 13.241], [-5.216, -9.542, 13.237], [-4.565, -1.159, 13.296], [-9.905, -1.314, 13.258], [-8.818, 1.593, 13.353], [-7.832, -4.942, 13.438], [-4.002, -3.489, 13.658], [-6.226, 0.497, 13.634], [-6.44, -7.478, 13.842], [-0.706, -0.936, 13.787], [-10.565, -4.098, 13.713], [-3.342, 0.576, 14.386], [-4.873, 2.404, 14.544], [-9.832, -6.161, 14.834], [-6.114, -3.938, 14.851], [-8.165, -0.394, 14.808], [-4.114, -7.711, 14.818], [-2.418, -2.113, 14.927], [-3.232, -4.923, 16.47], [-8.966, -3.14, 16.374], [-7.265, 2.352, 16.54], [-5.22, -1.272, 16.544], [-1.266, 0.528, 16.673], [-7.044, -6.702, 16.71], [-4.284, 1.496, 16.906], [-9.949, -5.826, 17.168], [-6.11, -4.006, 17.173], [-4.15, -7.631, 17.161], [-8.104, -0.411, 17.144], [-2.357, -2.187, 17.264], [-5.145, -5.832, 18.986], [-3.217, -9.446, 18.97], [-5.15, 3.197, 18.932], [-3.355, -0.286, 18.919], [-1.341, -4.032, 18.974], [-7.125, -2.193, 18.94], [-8.064, -4.883, 18.94], [-6.167, -8.54, 18.913], [-0.353, -1.288, 18.944], [-6.136, 0.539, 18.855], [-4.25, -3.106, 18.969], [-2.275, -6.745, 18.94], [-7.115, -6.716, 21.067], [-1.336, 0.525, 21.04], [-7.09, 2.334, 21.017], [-5.206, -1.272, 21.021], [-3.261, -4.92, 21.071], [-9.027, -3.103, 21.071], [-6.153, -4.008, 21.049], [-4.224, -7.64, 21.064], [-9.979, -5.827, 21.02], [-4.226, 1.451, 21.064], [-2.306, -2.186, 21.016], [-8.065, -0.386, 21.042], [-5.226, -5.79, 23.175], [-3.214, -9.486, 23.158], [-5.213, 3.293, 23.148], [-3.276, -0.37, 23.079], [-1.294, -4.028, 23.109], [-7.11, -2.211, 23.136], [-8.085, -4.915, 23.23], [-6.128, -8.525, 23.14], [-0.306, -1.294, 23.149], [-6.164, 0.553, 23.152], [-4.27, -3.106, 23.15], [-2.301, -6.741, 23.18]]}}], "notes_on_the_results": {"notes": ["in its cell the two crystals have mixed, so the interface isn't abrupt: the barrier there is that of the mixed layer found, and not of the contact's own crystal and face, and the interface energy includes the heat of that reaction, as far as this thin cell and short search let it go", "the search could add or remove atoms at the chemical potentials given, as if from a reservoir, and the interface energy includes what that gained; had the two crystals been their only source, with pure elements left over, the same cells would give 0.21 J/m², or less if those elements reacted in turn"]}, "run_times": ["structure search with the learned potential PET-MAD, 2 runs (159 to 225 atoms): 762 to 782 s each on 16 vCPUs (AMD EPYC, Intel Xeon).", "r²SCAN relaxation in our DFT code (225 atoms): 520 s on 16 vCPUs (Intel Xeon).", "r²SCAN single point in our DFT code (225 atoms): 250 s on 60 vCPUs (AMD EPYC)."]}